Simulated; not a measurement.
{"formula": "Sr4PtTi3O12", "space_group": "P4/m", "property": "Seebeck coefficient against doping and temperature", "of": {"carriers": "electrons"}, "method": {"name": "Boltzmann equation at a constant relaxation time, on HSE06's bands with spin–orbit coupling, as our own script fitted them to its levels and r²SCAN's", "program": "The DFT code and BoltzTraP2 26.3.1", "known_error": "In our only tests with gaps over 1 eV in r²SCAN, on three oxides and TiCoSb, whose gaps reach 2.2 eV, it fell short of all 14 measured coefficients, typically by a third."}, "notes": ["BoltzTraP2 interpolated the bands from 520 k-points that symmetry leaves distinct, and misses further points near the edges by about 1 meV.", "Each mass is that of one parabolic band with as many electrons and the same conductivity or Seebeck coefficient.", "While one sign of carrier conducts, the coefficient depends on how the relaxation time changes with energy, and not on its length. The second set of values has scattering in proportion to the density of states, which in doped crystals missed measurements by more, nearly always falling short, and sometimes had the wrong sign.", "Doping only moves the Fermi level in the static crystal's bands, which is crude at 10²¹ per cm³. Phonon drag and polarons are left out, and whether the crystal can be so doped or so heated isn't calculated.", "The remaining notes are on the crystal's structure and ground state.", "In our tests on compounds of Rh, Ir, Pd, Pt or Au with oxygen or a halogen, the gap in r²SCAN was typically 30 to 50% narrower than HSE06's, which may itself be too wide."], "caution": "Some of these results are doubtful; see the notes after them.", "values": {"net_doping_per_cm3": [1e+18, 1e+19, 1e+20, 1e+21], "seebeck_coefficient_microvolt_per_K": {"300 K": [-483, -286, -98, -35], "600 K": [-557, -360, -171, -71], "900 K": [-618, -420, -231, -101]}, "seebeck_coefficient_with_scattering_by_density_of_states_microvolt_per_K": {"300 K": [-465, -270, -85, -7], "600 K": [-523, -325, -126, -15], "900 K": [-559, -361, -164, -30]}, "seebeck_coefficient_by_axis_microvolt_per_K": {"a": {"300 K": [-483, -286, -98, -30], "600 K": [-556, -359, -170, -61], "900 K": [-613, -415, -225, -89]}, "c": {"300 K": [-410, -216, -99, -132], "600 K": [-865, -676, -523, -197], "900 K": [-922, -722, -511, -221]}}, "conductivity_over_relaxation_time_1e18_per_ohm_m_s": {"300 K": [0.065, 0.65, 6.3, 44], "600 K": [0.061, 0.61, 5.8, 43], "900 K": [0.056, 0.55, 5.3, 42]}, "conductivity_over_relaxation_time_by_axis_1e18_per_ohm_m_s": {"a": {"300 K": [0.098, 0.98, 9.4, 63], "600 K": [0.091, 0.91, 8.7, 60], "900 K": [0.082, 0.82, 7.8, 57]}, "c": {"300 K": [0.00036, 0.0032, 0.015, 6.6], "600 K": [0.00059, 0.006, 0.084, 9.0], "900 K": [0.0025, 0.026, 0.33, 11]}}, "fermi_level_above_the_conduction_band_bottom_eV": {"300 K": [-0.09, -0.02, 0.07, 0.34], "600 K": [-0.22, -0.1, 0.05, 0.33], "900 K": [-0.38, -0.2, 0.0, 0.31]}, "conductivity_mass_in_electron_masses": {"300 K": [0.43, 0.43, 0.45, 0.64], "600 K": [0.46, 0.46, 0.48, 0.65], "900 K": [0.51, 0.51, 0.53, 0.67]}, "seebeck_mass_in_electron_masses": {"300 K": [0.92, 0.91, 0.76, 1.2], "600 K": [0.82, 0.82, 0.8, 1.2], "900 K": [0.87, 0.87, 0.9, 1.2]}, "highest_power_factor_over_relaxation_time_1e10_W_per_m_K2_s": {"300 K": 7.3, "600 K": 22, "900 K": 43}, "doping_at_that_power_factor_per_cm3": {"300 K": 4e+19, "600 K": 1e+21, "900 K": 1e+21}, "seebeck_coefficient_at_that_power_factor_microvolt_per_K": {"300 K": -166, "600 K": -71, "900 K": -101}, "with_a_coefficient_of_at_least_100_microvolt_per_K": {"highest_power_factor_over_relaxation_time_1e10_W_per_m_K2_s": {"600 K": 19}, "doping_at_that_power_factor_per_cm3": {"600 K": 4e+20}, "seebeck_coefficient_at_that_power_factor_microvolt_per_K": {"600 K": -101}}, "gap_of_these_bands_eV": 2.66}, "structure": {"cell": {"a": 5.524, "c": 7.861}, "sites": [["Sr", "4i", 0, 0.5, 0.2533], ["Pt", "1a", 0, 0, 0], ["Ti", "1b", 0, 0, 0.5], ["Ti", "1c", 0.5, 0.5, 0], ["Ti", "1d", 0.5, 0.5, 0.5], ["O", "2g", 0, 0, 0.2536], ["O", "2h", 0.5, 0.5, 0.2508], ["O", "4j", 0.2194, 0.2879, 0], ["O", "4k", 0.2347, 0.7345, 0.5]], "relaxed_in": "r²SCAN", "starting_structure": "a guess, made by putting other elements into another crystal's structure, and relaxing or resizing it with learned potentials"}, "ground_state": {"method": "r²SCAN", "program": "dft", "energy_above_hull_meV_per_atom": 0, "magnetic_order": "none"}, "notes_on_the_results": {"notes": ["The bands are r²SCAN's, corrected by a fit to HSE06's own levels at 40 k-points. Near the edges the fit misses a point that is left out of it by about 2 meV, on average.", "The bands have a gap of 2.66 eV, against a gap of 1.43 eV in r²SCAN with spin–orbit coupling.", "Within 0.3 eV of their bottom, the conduction bands have minima at Γ (one valley), at Z (one valley, 0.19 eV higher) and at M (one valley, 0.25 eV higher). Valleys with a barrier of under 15 meV between them count as one.", "The values without an axis are for grains of all orientations side by side. It can conduct under 5% as well along c as it does at best, so the coefficient there is of little use.", "The highest power factor is sought among the dopings of 10¹⁷ to 10²¹ per cm³ that give the coefficient the carriers' own sign, and leave the Fermi level within 0.5 eV of the gap. At 600 and 900 K it is still rising at one of those limits. At 600 K its coefficient is under 100 μV/K in size, so the carriers' own conduction of heat would leave a poor thermoelectric.", "The remaining notes are on the crystal's structure and ground state.", "The crystal's relaxation began in space group P-1 with 20 atoms in the primitive cell, and ended within 0.03 Å of the higher symmetry of space group P4/m."]}, "run_times": {"this_property": ["r²SCAN+SOC single point with band energies, 9 runs (20 atoms, 36 k-points): from 18 s (bands at 10 k-points) to 70 s (bands at 67 k-points) on 16 vCPUs, summing to 7.3 min.", "Gaussian-process model of a hybrid's correction to the bands, 3 runs: 2 s each on 4 vCPUs (Intel Xeon), summing to 6 s.", "HSE06+SOC single point with band energies, 3 runs (20 atoms, 18 k-points, light settings): from 94 s (bands at 9 k-points) to 2.0 min (bands at 12 k-points) on 16 vCPUs (AMD EPYC), summing to 5.2 min.", "BoltzTraP2, band interpolation and Boltzmann transport (20 atoms, 13 bands, 520 irreducible k-points): 7 s on 4 vCPUs (Intel Xeon).", "BoltzTraP2, band interpolation and search for valleys (20 atoms, 13 bands, 520 irreducible k-points): 5 s on 4 vCPUs (Intel Xeon).", "Together these used 3.3 vCPU-hours."]}}